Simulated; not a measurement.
{"formula": "Sc8FeCo2", "space_group": "C2/m", "property": "Bader charges", "method": {"name": "r²SCAN, with Bader's analysis of the density", "program": "our DFT code", "known_error": "In our tests on over 100 crystals, our DFT code's and VASP's mean charges of an element differed by 0.01 e in the median, and by about 0.3 e at most, in perchlorates, where our DFT code's match a calculation with all the electrons."}, "notes": ["Sites are numbered by element in the order of the structure's list, and are given only where an element's atoms differ by 0.05 e or more.", "A Bader charge is not an oxidation state: in a salt it's usually smaller, and in an alloy it also counts how the atoms share the space.", "Our own script averages the atoms' charges, and gives any maximum of the density on a bond between two like atoms of a non-metal or metalloid to those atoms.", "Electrons between the atoms, as in an electride, count as an atom's unless the density has a maximum there.", "The remaining notes are on the crystal's structure and ground state.", "r²SCAN puts the magnetic metals Cr, Fe and Co too low in energy beside many of their compounds, so one that has been made can seem unstable, most of all where that element is among its competing phases.", "r²SCAN can give a metal moments that are too large, or that the real one lacks, and can choose the wrong order."], "caution": "The crystal's structure or ground state is in some doubt; see the notes after the results.", "structure": {"cell": {"a": 15.571, "b": 4.626, "c": 6.214, "beta": 108.88}, "sites": [["Sc", "4i", 0.0971, 0, 0.4511], ["Sc", "4i", 0.1699, 0, 0.9691], ["Sc", "4i", 0.3025, 0, 0.6898], ["Sc", "4i", 0.4679, 0, 0.2052], ["Fe", "2a", 0, 0, 0], ["Co", "4i", 0.3191, 0, 0.3132]], "relaxed_in": "r²SCAN", "starting_structure": "a calculated one from the Alexandria database"}, "values": {"mean_charges_e": {"Sc": 1.17, "Fe": -3.36, "Co": -3.01}, "charges_of_unlike_sites_e": {"Sc1": 1.15, "Sc2": 1.22, "Sc3": 1.16, "Sc4": 1.16}, "mean_basin_volumes_Å3": {"Sc": 13.8, "Fe": 36.5, "Co": 32.2}}, "ground_state": {"method": "r²SCAN", "program": "our DFT code", "energy_above_hull_meV_per_atom": 88, "magnetic_order": "antiferromagnetic", "kind_of_order_is_decided_in_this_method": false}, "notes_on_the_results": {"notes": ["The remaining notes are on the crystal's structure and ground state.", "The magnetic order is undecided, since the lowest states are too close to rank with confidence."]}, "run_times": {"this_property": ["Our DFT code, r²SCAN single point with Bader charges, 2 runs (22 atoms, 225 k-points, spin-polarised): 1.9 to 7.0 min each on 16 vCPUs (AMD EPYC)."]}}